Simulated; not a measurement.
{"step": "MoOCl4* + AlH3* → AlH3Cl* + MoOCl3*", "face": "Mo(110)", "about": "Part of a network of reactions for the thermal atomic layer deposition of Mo on itself. The slab was cut from the crystal at rev-vdW-DF2's lattice (a = 3.149 Å), and is 6.7 Å thick, with its lowest 50% of atoms held. In rev-vdW-DF2's tests of this slab with Cl, CO and an adatom, a finer k-mesh than the energies' moved an energy of adsorption by up to 0.03 eV (1.5%), a wider cell (where the site was the same) by 0.02 eV (0.8%), and more held layers by 0.02 eV (0.9%), where the percentages are of those energies' mean size. ", "method": "Plane-wave PAW DFT in our DFT code. rev-vdW-DF2 made the structures and vibrations, from starts that learned potentials proposed, and r²SCAN+rVV10, optB88-vdW and RPBE are single points on those structures. optB88-vdW is close kin to rev-vdW-DF2, so their agreement shows little, and RPBE has no dispersion, so it binds large fragments too weakly. A star marks what is adsorbed. Each fragment is alone in its cell on a clean face, where a film that grows is crowded and rough. Energies are electronic, with no zero-point energy unless they say so. The slab is Mo64, with its lowest 32 atoms held, in a cell of 1.12 nm² by 25 Å, with a dipole correction. Its k-mesh is 2×2 shifted for structures and 3×3 for energies, which are extrapolated from a Gaussian smearing of 0.2 eV. Each energy had a search for lower electronic states. rev-vdW-DF2's also tested for a magnet, and the other methods have spin only where it found one. Wavenumbers are with the slab held still, so by the reduced mass the stretch of a bond to one of its atoms is too low, by up to about half where that atom is much the lighter. Reactants and products are each at their lowest found, and apart, from runs that aren't among those timed here. For a metal complex that any cycle doses, a whole silane, H2, O2, O3 and N2O, that is only among the forms in which it lands from the gas. Atoms count as bonded within 1.22 times the sum of their covalent radii plus 0.1 Å, and hollows of different stacking aren't told apart.", "search": "The learned potential PET-MAD began 36 scans and 80 guesses with the bonds half made, and refined the lowest, which it also tried at 24 other places. Another learned potential climbed from 32 copies of the lowest tops. A second search began from a low pose of MoOCl4* that DFT had relaxed. DFT tried 1 of the lowest paths, and a lower one may exist. Moves between sites and conformers are taken to be faster than the step. One calculator jumped between all these structures, which is the likely cause of any warning on its trajectory's energy.", "known_errors": ["Against 15 barriers of small molecules on Ru, Rh, Ir and NiAl, derived from measurements (three are those of functionals that match molecular beams, one of them RPBE), the mean absolute error was 0.41 eV (46% of the mean size) in rev-vdW-DF2, 0.50 (55%) in r²SCAN+rVV10, 0.35 (39%) in optB88-vdW and 0.16 (18%) in RPBE. On average rev-vdW-DF2 put the 7 from the gas 0.56 eV (77%) too low, the 5 splittings on the surface 0.29 eV (31%) too low and the 3 recombinations 0.28 eV (22%) too high. In rev-vdW-DF2, 29 differences between them of over 0.2 eV (0.87 on average) were 58% off, and 86% had the right sign. So rev-vdW-DF2 missed our pass mark (0.2 eV and 25%, with differences under 50% off and 85% right in sign). RPBE met it. Trends between faces are barely tested. No measured case had a halogen, a precursor or a large ligand, or was on Mo or a silicide.", "In all 26 whole reactions that were checked against tabulated enthalpies (of metal halides, carbonyls and RuO₄), all four methods put the way from the gaseous precursor to the film too far uphill, by a mean 1.6 to 1.9 eV a molecule (47% to 57% of the mean size). Their spread doesn't show this error, and how it's shared among the steps is unknown.", "A random 162 steps were searched again on PET-MAD alone, about three times as hard and from another seed. In rev-vdW-DF2 its top was over 0.1 eV lower (about 14% of a typical barrier) in 24, and that much higher in 11. Only 10 of the lower ones were converged saddles that lead to the products, and those were at most 0.5 eV lower.", "As a test of the program alone, VASP made r²SCAN+rVV10 single points on the same structures for 1099 steps of smaller fragments without spin. Its barriers differed from our DFT code's by a mean 0.004 eV (0.6% of their mean size), and by at most 0.03."], "outcome": "On the lowest proposed path DFT couldn't converge this step's saddle, so the barrier is only an estimate, which may be too high or too low. The top is no stationary point: DFT relaxed it with its reacting coordinates held where PET-MAD's path was highest, and with springs on any other bond within the adsorbate that was about to part. ", "reaction_energy_eV": {"rev-vdW-DF2": -0.56, "r²SCAN+rVV10": -0.61, "optB88-vdW": -0.56, "RPBE": -0.65, "range": "0.09 eV, 15% of their mean size (0.05 eV without RPBE)", "signs": "agree"}, "in_rev-vdW-DF2": {"apart": {"MoOCl4*": "Mo to 4 Mo; Cl to 3 Mo (×2); Cl to 2 Mo; O to 3 Mo", "AlH3*": "Al to 3 Mo; H to 1 Mo (×2)", "AlH3Cl*": "Al to 3 Mo; H to 1 Mo (×2); H to 3 Mo", "MoOCl3*": "Mo to 4 Mo; Cl to 3 Mo; Cl to 2 Mo (×2); O to 3 Mo"}, "at_the_top": {"bonds_to_the_slab_Å": {"Mo1–Mo(s)": [2.52, 2.6, 2.78, 3.03], "Cl2–Mo(s)": [2.56, 2.99], "Cl3–Mo(s)": [2.55, 2.62], "Cl4–Mo(s)": [2.62, 2.65, 2.69], "O6–Mo(s)": [2.1, 2.12, 2.14], "Al7–Mo(s)": [2.55, 2.65, 2.81, 2.94], "H8–Mo(s)": [1.92], "H9–Mo(s)": [1.88], "H10–Mo(s)": [1.94]}, "own_bonds_Å": {"Mo1–Cl2": 2.96, "Mo1–Cl3": 2.59, "Mo1–Cl4": 2.55, "Mo1–Cl5": 2.35, "Mo1–O6": 2.13, "Cl2–Al7": 2.56, "Al7–H8": 1.79, "Al7–H9": 1.75, "Al7–H10": 1.8}, "bader_charge_e": -2.4, "bader_charges_e": {"Mo1": 0.99, "Cl2": -0.67, "Cl3": -0.54, "Cl4": -0.59, "Cl5": -0.55, "O6": -1.09, "Al7": 1.82}, "work_function_eV": {"clean": 4.84, "with_it": 5.19}, "d_band_centre_of_the_bonded_atoms_when_clean_eV": -0.21, "largest_move_of_a_slab_atom_Å": 0.15, "wavenumbers_cm-1": "123i 50 64 76 86 109 129 144 151 158 178 192 201 221 225 242 284 342 345 419 443 463 562 637 902 997 1087 1133 1181 1319", "structure_Å": "Mo1 0.00 0.00 1.97; Cl2 2.76 0.99 2.35; Cl3 -2.39 -0.95 2.25; Cl4 -0.53 2.49 2.15; Cl5 0.22 -0.28 4.30; O6 0.31 -2.02 1.36; Al7 4.42 2.90 1.93; H8 2.91 3.87 1.96; H9 5.49 4.28 1.86; H10 5.78 1.72 2.01; Mo(s) 1.73 -1.09 0.09; Mo(s) 0.90 1.54 0.08; Mo(s) -1.07 -1.13 -0.01; Mo(s) -1.83 1.52 0.09; Mo(s) 3.54 1.38 -0.05; Mo(s) -3.74 -1.01 0.08; Mo(s) -0.06 4.08 0.08; Mo(s) 0.00 -3.65 0.07; Mo(s) 2.68 4.09 0.07; Mo(s) 5.49 4.15 -0.02; Mo(s) 6.30 1.50 0.15"}}, "doubts": ["Some of these results are doubtful; see the notes after them."], "notes_on_the_results": {"doubts": ["AlH3Cl* is 0.12 eV higher in rev-vdW-DF2 in the lowest pose found with no bond past the usual limit."]}, "run_times": ["a search for a fragment's poses with the learned potential PET-MAD (70 atoms): 375 s on 16 vCPUs (AMD EPYC).", "a search for a step's saddles with the learned potential PET-MAD, 2 runs (74 atoms): 1,328 to 3,285 s each on 16 vCPUs (Intel Xeon).", "rev-vdW-DF2 search for a saddle and its ends in our DFT code, with the learned potential PET-MAD choosing the steps (74 atoms): 1,455 s on 16 vCPUs (AMD EPYC).", "rev-vdW-DF2 relaxation of a slab in our DFT code (64 atoms): 29 s on 16 vCPUs (AMD EPYC).", "rev-vdW-DF2 single point on a slab in our DFT code, with a search for lower electronic states, 3 runs (64 to 74 atoms): 20 to 538 s each on 16 vCPUs (AMD EPYC, Intel Xeon).", "r²SCAN+rVV10 single point on a slab in our DFT code, with a search for lower electronic states, 2 runs (64 to 74 atoms): 149 to 166 s each on 16 vCPUs (AMD EPYC).", "optB88-vdW single point on a slab in our DFT code, with a search for lower electronic states, 2 runs (64 to 74 atoms): 41 to 252 s each on 16 vCPUs (AMD EPYC, Intel Xeon).", "RPBE single point on a slab in our DFT code, with a search for lower electronic states, 2 runs (64 to 74 atoms): 45 to 56 s each on 16 vCPUs (AMD EPYC, Intel Xeon).", "searches for saddles and their ends with a learned potential, and not DFT (74 atoms): 16 s on one shared H100.", "rev-vdW-DF2 force constants of an adsorbate by finite differences in our DFT code, 2 runs (74 atoms): 367 to 1,544 s each on 16 vCPUs (AMD EPYC, Intel Xeon)."]}